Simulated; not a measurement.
{"material": "TiAl(101) on ZnO(10−10) (wurtzite structure)", "family": "metal films on ceramics with which they would react", "design": {"metal": "TiAl(101)", "substrate": "ZnO(10-10)"}, "interface": "TiAl(101) on ZnO(10−10) (wurtzite structure)", "metal_structure": "L1₀", "model": "A clean film on a clean face, at 0 K. It is strained to a common cell with at least six of its atoms to a layer, and never to a smaller one or a multiple of that, even where the two lattices match, so it usually meets the face at many different sites. The work of adhesion is the work to part them, or twice the metal's surface energy if that is less. The contact angle follows from it by the Young–Dupré equation.", "method": "r²SCAN+rVV10 with PAW at 450 eV, in the DFT code. The learned potential PET-MAD searched for the face's reconstruction and the film's placing, and DFT relaxed the lowest that it found, with the ceramic's lower half held and the film's outer layers rigid. There is no dipole correction. Each material's crystal and surface energy, and an insulator's band edges, were calculated once beforehand, and aren't among this design's timed runs.", "check_against_measurements": {"summary": "This method failed its check. On 45 pairs that would react, changes in the work of adhesion were 1.3 J/m² from those of liquid drops, mostly read at second hand, where 0.45 was allowed and predicting none gives 0.94. Under half of the large changes had the right sign. The drops' works were divided by 0.78, for temperature. A real drop lies on the products of its reaction, while this film lies on the unreacted crystal. The angle was not scored, and the height and any barrier are unchecked.", "properties": {}}, "warnings": ["A barrier below about 1 eV may be no barrier at all, since r²SCAN's Fermi level stops near its own conduction edge, which lies up to 0.8 eV below HSE06's.", "The film is perfectly ordered, and none of its elements is let gather at a face. Its contact angle is only formal."], "caution": "Some of these results are doubtful; see the notes after them.", "work_of_adhesion_J_per_m2": 2.61, "work_to_part_J_per_m2": 2.61, "work_to_part_before_sides_relax_J_per_m2": 3.72, "work_to_part_by_PET_MAD_J_per_m2": 2.25, "given_back_as_sides_relax_J_per_m2": {"film": 0.34, "ceramic": 0.77}, "contact_angle_degrees": 74, "metal_surface_energy_J_per_m2": 2.05, "ceramic_surface_energy_mean_of_both_faces_J_per_m2": 1.3, "first_layer_above_highest_ceramic_atom_angstrom": 1.92, "first_layer_to_nearest_ceramic_atom": {"Al–Zn": {"least_angstrom": 2.47, "mean_angstrom": 2.54, "film_atoms": 6, "film_atoms_near_the_least": 6, "near_means_within_angstrom": 0.35}, "Al–O": {"least_angstrom": 3.24, "mean_angstrom": 3.31, "film_atoms": 6, "film_atoms_near_the_least": 6, "near_means_within_angstrom": 0.35}, "Ti–Zn": {"least_angstrom": 2.83, "mean_angstrom": 2.88, "film_atoms": 6, "film_atoms_near_the_least": 6, "near_means_within_angstrom": 0.35}, "Ti–O": {"least_angstrom": 1.92, "mean_angstrom": 2.06, "film_atoms": 6, "film_atoms_near_the_least": 5, "near_means_within_angstrom": 0.35}}, "in_the_top_angstrom_of_a_cell_of_the_bare_face": "2 O and 2 Zn", "area_angstrom2": 83.8, "film_principal_strains": [0.0533, -0.0422], "angle_as_laid_between_film_shortest_in_plane_bond_and_face_shortest_repeat_degrees": 0.0, "k_mesh": [5, 2, 1], "electron_barrier_with_HSE06_edges_eV": -0.51, "ceramic_HSE06_gap_on_its_mesh_eV": 2.56, "barrier_range_over_the_middle_atoms_eV": 0.57, "barrier_definition": "The bulk's HSE06 conduction edge, lined up on the electrostatic potential at the slab's middle atoms, less the slab's r²SCAN+rVV10 Fermi level. The range is the span of those atoms' line-ups. That span is between single sites of a thin, relaxed slab, and isn't the mean's error. In 173 test designs the innermost atoms alone moved the mean by at most about 0.25 eV.", "bulk_HSE06_and_r2SCAN_edges_seconds_on_16_CPUs": 14, "crystals": ["TiAl is indexed in P4/mmm, with a = 2.806 Å, c = 4.057 Å, as DFT relaxed it. It started from the Materials Project's entry mp-1953, which PET-MAD relaxed first."], "structure_relaxed_by_PET_MAD": {"cell_angstrom": [[0.0, 5.195, 0.0], [-16.126, 0.0, 0.0], [0.0, 0.0, 26.627]], "elements": ["Zn", "Zn", "Zn", "Zn", "Zn", "O", "O", "O", "O", "O", "Zn", "Zn", "Zn", "Zn", "Zn", "O", "O", "O", "O", "O", "Zn", "Zn", "Zn", "Zn", "Zn", "O", "O", "O", "O", "O", "Zn", "Zn", "Zn", "Zn", "Zn", "O", "O", "O", "O", "O", "Zn", "Zn", "Zn", "Zn", "Zn", "O", "O", "O", "O", "O", "Zn", "Zn", "Zn", "Zn", "Zn", "O", "O", "O", "O", "O", "Ti", "Ti", "Ti", "Ti", "Ti", "Ti", "Al", "Al", "Al", "Al", "Al", "Al", "Ti", "Ti", "Ti", "Ti", "Ti", "Ti", "Al", "Al", "Al", "Al", "Al", "Al", "Ti", "Ti", "Ti", "Ti", "Ti", "Ti", "Al", "Al", "Al", "Al", "Al", "Al", "Ti", "Ti", "Ti", "Ti", "Ti", "Ti", "Al", "Al", "Al", "Al", "Al", "Al"], "positions_angstrom": [[-9.678, 0.166, 5.77], [-6.453, 0.166, 5.77], [-3.228, 0.166, 5.77], [-0.003, 0.166, 5.77], [-12.904, 0.166, 5.77], [-9.675, 1.986, 5.5], [-6.45, 1.986, 5.5], [-3.225, 1.986, 5.5], [-16.125, 1.986, 5.5], [-12.9, 1.986, 5.5], [-11.287, 2.583, 6.318], [-8.062, 2.583, 6.318], [-4.837, 2.583, 6.318], [-1.612, 2.583, 6.318], [-14.512, 2.583, 6.318], [-11.291, 4.55, 6.381], [-8.066, 4.55, 6.381], [-4.84, 4.55, 6.381], [-1.615, 4.55, 6.381], [-14.516, 4.55, 6.381], [-11.288, 0.002, 8.28], [-8.063, 0.002, 8.28], [-4.838, 0.002, 8.28], [-1.613, 0.002, 8.28], [-14.513, 0.002, 8.28], [-11.288, 1.973, 8.28], [-8.063, 1.973, 8.28], [-4.838, 1.973, 8.28], [-1.613, 1.973, 8.28], [-14.513, 1.973, 8.28], [-9.678, 2.6, 9.16], [-6.451, 2.609, 9.156], [-3.223, 2.6, 9.159], [0.001, 2.594, 9.15], [-12.902, 2.594, 9.148], [-9.666, 4.585, 9.262], [-6.45, 4.596, 9.278], [-3.234, 4.585, 9.262], [-0.004, 4.57, 9.221], [-12.898, 4.57, 9.217], [-9.662, 5.222, 11.102], [-6.447, 5.259, 11.102], [-3.236, 5.225, 11.1], [0.004, 5.186, 11.06], [-12.908, 5.184, 11.056], [-9.668, 1.991, 11.055], [-6.45, 2.026, 11.056], [-3.229, 1.992, 11.055], [0.006, 1.953, 11.026], [-12.902, 1.952, 11.023], [-11.312, 2.446, 12.07], [-8.069, 2.546, 12.068], [-4.83, 2.548, 12.066], [-1.585, 2.454, 12.068], [-14.509, 2.418, 12.074], [-11.305, 4.518, 12.056], [-8.039, 4.633, 12.27], [-4.859, 4.634, 12.272], [-1.602, 4.522, 12.071], [-14.514, 4.482, 12.009], [-11.684, 9.722, 13.962], [-14.499, 9.756, 13.931], [-17.311, 9.715, 13.972], [-20.0, 9.595, 14.077], [-22.554, 9.572, 14.064], [-25.114, 9.597, 14.081], [-10.41, 7.024, 14.346], [-13.119, 7.072, 14.26], [-15.876, 7.07, 14.264], [-18.58, 7.02, 14.354], [-21.237, 6.99, 14.416], [-23.876, 6.991, 14.415], [-11.821, 5.982, 16.527], [-14.491, 5.997, 16.52], [-17.163, 5.98, 16.529], [-19.855, 5.953, 16.537], [-22.556, 5.922, 16.53], [-25.256, 5.958, 16.539], [-10.465, 8.606, 16.455], [-13.151, 8.618, 16.412], [-15.834, 8.618, 16.414], [-18.52, 8.605, 16.458], [-21.215, 8.59, 16.488], [-23.896, 8.591, 16.488], [-11.804, 7.609, 18.819], [-14.492, 7.609, 18.819], [-17.18, 7.609, 18.819], [-19.867, 7.609, 18.819], [-22.555, 7.609, 18.819], [-25.243, 7.609, 18.819], [-10.461, 10.207, 18.819], [-13.148, 10.207, 18.819], [-15.836, 10.207, 18.819], [-18.524, 10.207, 18.819], [-21.211, 10.207, 18.819], [-23.899, 10.207, 18.819], [-11.804, 9.29, 21.127], [-14.492, 9.29, 21.127], [-17.18, 9.29, 21.127], [-19.867, 9.29, 21.127], [-22.555, 9.29, 21.127], [-25.243, 9.29, 21.127], [-10.461, 6.693, 21.127], [-13.148, 6.693, 21.127], [-15.836, 6.693, 21.127], [-18.524, 6.693, 21.127], [-21.211, 6.693, 21.127], [-23.899, 6.693, 21.127]]}, "structure_relaxed_by_DFT": {"cell_angstrom": [[0.0, 5.195, 0.0], [-16.126, 0.0, 0.0], [0.0, 0.0, 26.627]], "elements": ["Zn", "Zn", "Zn", "Zn", "Zn", "O", "O", "O", "O", "O", "Zn", "Zn", "Zn", "Zn", "Zn", "O", "O", "O", "O", "O", "Zn", "Zn", "Zn", "Zn", "Zn", "O", "O", "O", "O", "O", "Zn", "Zn", "Zn", "Zn", "Zn", "O", "O", "O", "O", "O", "Zn", "Zn", "Zn", "Zn", "Zn", "O", "O", "O", "O", "O", "Zn", "Zn", "Zn", "Zn", "Zn", "O", "O", "O", "O", "O", "Ti", "Ti", "Ti", "Ti", "Ti", "Ti", "Al", "Al", "Al", "Al", "Al", "Al", "Ti", "Ti", "Ti", "Ti", "Ti", "Ti", "Al", "Al", "Al", "Al", "Al", "Al", "Ti", "Ti", "Ti", "Ti", "Ti", "Ti", "Al", "Al", "Al", "Al", "Al", "Al", "Ti", "Ti", "Ti", "Ti", "Ti", "Ti", "Al", "Al", "Al", "Al", "Al", "Al"], "positions_angstrom": [[-9.678, 0.166, 5.77], [-6.453, 0.166, 5.77], [-3.228, 0.166, 5.77], [-0.003, 0.166, 5.77], [-12.904, 0.166, 5.77], [-9.675, 1.986, 5.5], [-6.45, 1.986, 5.5], [-3.225, 1.986, 5.5], [-16.125, 1.986, 5.5], [-12.9, 1.986, 5.5], [-11.287, 2.583, 6.318], [-8.062, 2.583, 6.318], [-4.837, 2.583, 6.318], [-1.612, 2.583, 6.318], [-14.512, 2.583, 6.318], [-11.291, 4.55, 6.381], [-8.066, 4.55, 6.381], [-4.84, 4.55, 6.381], [-1.615, 4.55, 6.381], [-14.516, 4.55, 6.381], [-11.288, 0.002, 8.28], [-8.063, 0.002, 8.28], [-4.838, 0.002, 8.28], [-1.613, 0.002, 8.28], [-14.513, 0.002, 8.28], [-11.288, 1.973, 8.28], [-8.063, 1.973, 8.28], [-4.838, 1.973, 8.28], [-1.613, 1.973, 8.28], [-14.513, 1.973, 8.28], [-9.679, 2.589, 9.169], [-6.45, 2.602, 9.16], [-3.222, 2.59, 9.169], [0.003, 2.582, 9.164], [-12.903, 2.582, 9.163], [-9.666, 4.573, 9.246], [-6.45, 4.588, 9.273], [-3.235, 4.574, 9.249], [-0.004, 4.557, 9.201], [-12.898, 4.557, 9.199], [-9.667, 5.195, 11.097], [-6.449, 5.234, 11.112], [-3.232, 5.199, 11.098], [0.004, 5.151, 11.058], [-12.904, 5.15, 11.056], [-9.667, 1.956, 11.033], [-6.447, 1.995, 11.034], [-3.227, 1.959, 11.034], [0.01, 1.912, 11.007], [-12.904, 1.91, 11.005], [-11.317, 2.406, 12.068], [-8.068, 2.501, 12.061], [-4.828, 2.504, 12.061], [-1.577, 2.412, 12.067], [-14.508, 2.366, 12.084], [-11.295, 4.477, 12.026], [-8.049, 4.584, 12.234], [-4.847, 4.588, 12.244], [-1.605, 4.482, 12.036], [-14.512, 4.435, 11.972], [-11.676, 9.698, 13.934], [-14.5, 9.736, 13.891], [-17.319, 9.692, 13.942], [-20.006, 9.551, 14.057], [-22.553, 9.527, 14.034], [-25.106, 9.558, 14.054], [-10.42, 7.017, 14.341], [-13.122, 7.053, 14.271], [-15.87, 7.052, 14.274], [-18.568, 7.016, 14.346], [-21.233, 6.988, 14.406], [-23.879, 6.989, 14.405], [-11.835, 6.004, 16.535], [-14.493, 6.016, 16.532], [-17.153, 6.004, 16.535], [-19.848, 5.971, 16.523], [-22.558, 5.923, 16.509], [-25.267, 5.974, 16.524], [-10.474, 8.629, 16.452], [-13.155, 8.647, 16.414], [-15.833, 8.647, 16.416], [-18.515, 8.628, 16.454], [-21.212, 8.601, 16.48], [-23.903, 8.602, 16.48], [-11.806, 7.656, 18.797], [-14.494, 7.656, 18.797], [-17.182, 7.656, 18.797], [-19.869, 7.656, 18.797], [-22.557, 7.656, 18.797], [-25.244, 7.656, 18.797], [-10.462, 10.254, 18.797], [-13.15, 10.254, 18.797], [-15.838, 10.254, 18.797], [-18.525, 10.254, 18.797], [-21.213, 10.254, 18.797], [-23.901, 10.254, 18.797], [-11.806, 9.337, 21.105], [-14.494, 9.337, 21.105], [-17.182, 9.337, 21.105], [-19.869, 9.337, 21.105], [-22.557, 9.337, 21.105], [-25.244, 9.337, 21.105], [-10.462, 6.74, 21.105], [-13.15, 6.74, 21.105], [-15.838, 6.74, 21.105], [-18.525, 6.74, 21.105], [-21.213, 6.74, 21.105], [-23.901, 6.74, 21.105]]}, "notes_on_the_results": {"known_limit": "The size of a negative barrier is unsure. Such a value says only that this method finds no barrier, with r²SCAN+rVV10's Fermi level above even HSE06's bulk conduction edge. Electrons can then enter the ceramic and bend its bands over 1 to 3 nm, so the value depends on the depth at which it's read, which here is the middle of a thin slab. On TiO₂ and titanates, and less so on NaTaO₃ and WO₃, a negative value may come more from the line-up than from bending, as it depends on which atoms place the edge. Which atoms place the edge correctly wasn't established.", "warnings": ["The ceramic's top, from which the height is taken, is at its highest O, and 0.29 Å above the bare face's. Of the atoms in its outer 1 Å, 2 of 10 O have risen by 0.28 to 0.29 Å and 5 of 10 Zn have risen by 0.40 to 0.42 Å. The rest have kept their heights within 0.1 Å.", "By PET-MAD's energies of known phases, these two would react, by 0.68 eV an atom. This is their contact before any new phase has grown."]}, "run_times": ["search of a film's placings with PET-MAD (108 atoms): 86 s on 16 vCPUs (AMD EPYC).", "r²SCAN+rVV10 relaxation of a slab, 5 runs (48 to 108 atoms): 31 to 532 s each on 16 vCPUs (AMD EPYC, Intel Xeon).", "r²SCAN+rVV10 levels of a slab (108 atoms): 78 s on 16 vCPUs (Intel Xeon)."]}